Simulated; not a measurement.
{"material": "amorphous SiO₂/largely crystalline HfO₂ with an oxide layer of 75% La and 25% Li", "family": "dipole layers between amorphous silica and largely crystalline hafnia", "design": {"dopant": "La", "codopant": "Li", "share": 25}, "added_cations_1e14_per_cm2": {"La": 5.44, "Li": 1.81}, "method": "Learned potentials made this structure. NEP89 quenched the two films, and PET-MAD relaxed them, and then, with every mass set to 25 u, melted the middle of the stack at 5000 K, held it at 3200 K for 4.5 ps, cooled it to 1400 K in 9 ps and then to 100 K, and relaxed it. r²SCAN at 500 eV (PAW, Γ point, dipole correction) then relaxed it for up to 12 steps, towards 0.12 eV/Å. Atoms tagged 0 stayed where the potentials put them, and those tagged 2 moved as one body. The undoped stacks' and crystalline oxides' values were calculated beforehand in the DFT code, with the same PAW files. A threshold shift is the vacuum step of a blank, which is the same stack with a layer of HfO₂, less this stack's.", "check_against_measurements": "This method missed its check: for six elements, differences between mean shifts were 0.32 V off, where 0.25 was allowed and predicting no change gives 0.44. That supports a large change's direction, and not its size. The other quantities are unchecked. No measured shift was compared for Li.", "limits": "There is no silicon channel, gate metal or fixed charge, and the layer was put at the interface by hand. The potentials have no explicit long-range electrostatics. PET-MAD's energies favour large dipoles more than r²SCAN's do, so it probably exaggerates differences between layers. The slab's free faces can set its gap. The melt's height is fixed by an assumed volume for each oxide, which the added thickness mostly repeats.", "note": "This is one small glass. Its step scatters from glass to glass by 0.6 to 1.2 V, depending on the layer, so only the mean of many is a prediction. A state's shares are as the DFT code divides it among the atoms, and another division would give other shares.", "zero_of_the_shifts": "The blank only adds HfO₂ to HfO₂, which should shift nothing, yet its vacuum step lies 0.26 ± 0.05 V from that of the stack with no layer, for an unknown cause. So the zero of these shifts is unsure by about that much, and those from the blank were mostly more negative than the measured ones.", "threshold_shift_of_all_cells_V": {"mean": -0.738, "standard_error": 0.068, "cells": 127, "mean_from_the_stack_with_no_layer": -0.471}, "r2SCAN": {"vacuum_step_hafnia_less_silica_eV": -1.042, "slab_gap_eV": 4.503, "highest_filled_state_shares": {"O": 0.91, "Si": 0.01, "Hf": 0.01, "La": 0.07, "Li": 0.0}, "lowest_empty_state_shares": {"O": 0.4, "Si": 0.0, "Hf": 0.59, "La": 0.0, "Li": 0.0}, "threshold_shift_V": -0.799, "largest_force_left_eV_per_angstrom": 0.054, "dopants": {"La": {"effective_coordination_number": 4.75, "oxygen_bond_angstrom": 2.38, "share_of_its_oxygens_on_Si": 0.57, "share_of_its_oxygens_on_Hf": 0.48}, "Li": {"effective_coordination_number": 3.03, "oxygen_bond_angstrom": 1.999, "share_of_its_oxygens_on_Si": 0.83, "share_of_its_oxygens_on_Hf": 0.17}}, "Si_O_Si_bridges": 40, "oxygens_on_one_Si": 16, "O_O_bonds": 0}, "structure_from_the_learned_potentials": {"cell_angstrom": [10.5, 10.5, 29.0], "elements": "O Si O Si O O Si Si O Si O Si O O O O Si O O O O Si Si O O O Si O O O O O Si O O O O Si O O O O Si O O Si Si Si O O O Si O O Si O O O O O O Si Si O O O O O Si Si Si Si O Hf O O Hf O O O Hf Hf O O O Hf O Hf O Hf O O Hf O O O O Hf O O O O O Hf Hf O O Hf Hf O O Hf Hf O Hf O O Hf O O O O O O O O Hf O Hf O Hf O O O O O O Hf O O O Hf Hf Hf La O O La La Li O La O O O O Li O La O La O", "tags": "001110000111110001010111100110010101011101101011111100110110000000000011112222222112121111212222121111112121222222222121111222211122121211112111111111111111111111", "positions_angstrom": [[10.264, 2.8, 5.374], [2.263, 7.018, 6.918], [4.387, 6.843, 16.225], [7.502, 0.842, 13.405], [3.454, 7.257, 11.202], [3.798, 2.827, 8.163], [10.419, 5.594, 7.414], [8.931, 3.667, 5.883], [3.517, 6.931, 5.915], [5.878, 6.903, 16.795], [5.044, 1.43, 10.021], [3.947, 2.579, 9.774], [7.086, 3.361, 10.383], [5.792, 9.539, 10.76], [2.628, 7.058, 8.499], [5.298, 7.05, 7.739], [6.586, 6.3, 8.331], [8.523, 10.296, 14.041], [7.691, 7.498, 8.396], [9.01, 6.559, 10.549], [1.378, 5.684, 6.735], [2.099, 3.098, 16.498], [5.027, 9.745, 12.181], [9.409, 2.549, 9.975], [1.786, 1.268, 13.124], [4.754, 1.205, 6.222], [3.985, 2.627, 6.559], [7.526, 0.794, 9.724], [0.976, 0.094, 10.919], [5.816, 10.239, 8.192], [1.142, 0.468, 6.004], [4.828, 8.372, 13.013], [9.658, 3.0, 8.444], [6.22, 4.853, 12.37], [2.437, 2.69, 6.01], [2.361, 8.061, 13.814], [10.167, 6.987, 8.19], [6.034, 4.528, 10.844], [4.498, 3.936, 10.518], [5.989, 0.226, 13.077], [7.506, 3.908, 5.096], [1.189, 8.087, 10.388], [6.028, 0.205, 9.676], [3.308, 9.922, 7.314], [1.536, 1.793, 15.817], [5.055, 7.336, 6.152], [0.54, 9.462, 9.859], [9.061, 7.535, 9.291], [6.255, 5.743, 9.802], [8.166, 1.618, 12.117], [9.461, 9.073, 9.691], [3.505, 7.371, 12.866], [1.452, 8.335, 6.41], [1.031, 9.946, 8.411], [2.272, 6.924, 10.106], [2.637, 2.094, 10.609], [5.306, 8.948, 5.928], [1.752, 5.484, 10.608], [3.517, 5.857, 13.44], [5.923, 6.235, 5.286], [10.247, 4.506, 8.596], [1.723, 9.815, 6.989], [6.281, 4.722, 5.858], [6.855, 5.044, 7.347], [4.933, 3.802, 5.93], [8.547, 2.899, 7.266], [9.44, 5.187, 6.193], [0.447, 2.175, 7.859], [0.943, 2.064, 6.289], [4.836, 10.209, 6.887], [2.221, 0.861, 11.661], [7.975, 2.047, 10.603], [2.314, 8.207, 17.97], [0.57, 9.412, 18.338], [0.585, 6.504, 23.84], [0.58, 8.945, 23.902], [9.335, 2.557, 23.479], [2.331, 6.553, 21.881], [4.081, 6.502, 23.838], [2.332, 1.305, 21.897], [2.331, 7.799, 23.47], [4.039, 4.161, 18.541], [7.246, 2.036, 14.469], [9.332, 9.278, 22.088], [5.909, 5.654, 17.997], [5.834, 2.557, 23.479], [2.276, 0.215, 18.309], [5.786, 1.631, 19.856], [0.973, 4.282, 16.447], [2.357, 6.916, 19.704], [5.829, 6.557, 21.881], [0.595, 2.762, 20.046], [0.584, 5.14, 22.363], [2.332, 4.023, 22.082], [7.583, 8.945, 23.904], [0.583, 3.702, 23.898], [7.623, 0.202, 20.206], [9.332, 7.801, 23.472], [7.587, 2.7, 19.86], [5.771, 0.269, 18.396], [9.319, 5.472, 18.276], [3.982, 2.744, 20.002], [4.198, 5.421, 20.157], [9.293, 6.89, 19.742], [4.082, 10.392, 22.38], [9.457, 2.926, 18.141], [9.335, 6.553, 21.885], [0.494, 4.262, 18.576], [7.584, 10.393, 22.382], [5.834, 4.028, 22.084], [7.584, 1.26, 23.856], [2.333, 2.555, 23.48], [0.582, 10.392, 22.38], [9.336, 4.023, 22.08], [7.586, 5.139, 22.361], [0.586, 1.258, 23.856], [4.08, 8.944, 23.9], [9.37, 1.613, 19.814], [4.084, 1.258, 23.855], [4.023, 0.188, 20.211], [5.697, 2.995, 18.226], [0.58, 5.471, 20.216], [9.407, 0.323, 18.263], [5.834, 9.282, 22.092], [7.586, 3.702, 23.894], [5.833, 1.309, 21.897], [5.832, 7.8, 23.47], [4.143, 7.978, 19.769], [7.65, 9.558, 18.451], [0.565, 0.173, 20.219], [4.082, 5.139, 22.363], [2.331, 9.278, 22.089], [9.263, 8.289, 18.192], [9.333, 1.304, 21.899], [0.608, 7.952, 19.87], [7.581, 6.505, 23.834], [0.437, 9.766, 16.289], [2.266, 1.511, 19.837], [2.376, 5.488, 18.28], [7.521, 10.335, 16.54], [4.082, 3.7, 23.896], [7.683, 4.105, 18.324], [3.968, 9.555, 18.31], [5.891, 6.852, 19.802], [10.123, 4.849, 11.381], [7.504, 5.443, 20.165], [4.131, 10.261, 16.362], [7.47, 4.751, 14.363], [9.488, 1.091, 15.954], [3.299, 4.946, 11.752], [5.975, 8.174, 17.883], [2.276, 10.224, 14.894], [3.585, 3.758, 16.274], [9.424, 4.849, 13.407], [3.556, 10.386, 11.894], [7.469, 3.636, 16.446], [7.753, 8.879, 15.197], [7.52, 8.011, 19.972], [2.448, 6.172, 15.581], [7.053, 6.866, 15.725], [5.788, 1.481, 16.263], [2.26, 2.908, 18.172]]}, "structure_after_r2SCAN": {"cell_angstrom": [10.5, 10.5, 29.0], "elements": "O Si O Si O O Si Si O Si O Si O O O O Si O O O O Si Si O O O Si O O O O O Si O O O O Si O O O O Si O O Si Si Si O O O Si O O Si O O O O O O Si Si O O O O O Si Si Si Si O Hf O O Hf O O O Hf Hf O O O Hf O Hf O Hf O O Hf O O O O Hf O O O O O Hf Hf O O Hf Hf O O Hf Hf O Hf O O Hf O O O O O O O O Hf O Hf O Hf O O O O O O Hf O O O Hf Hf Hf La O O La La Li O La O O O O Li O La O La O", "tags": "001110000111110001010111100110010101011101101011111100110110000000000011112222222112121111212222121111112121222222222121111222211122121211112111111111111111111111", "positions_angstrom": [[10.264, 2.8, 5.374], [2.263, 7.018, 6.918], [4.045, 7.421, 16.086], [7.34, 1.103, 13.376], [3.434, 7.448, 11.159], [3.798, 2.827, 8.163], [10.419, 5.594, 7.414], [8.931, 3.667, 5.883], [3.517, 6.931, 5.915], [5.533, 7.452, 16.645], [5.023, 1.474, 10.02], [3.919, 2.611, 9.758], [7.038, 3.439, 10.292], [5.756, 9.621, 10.791], [2.628, 7.058, 8.499], [5.298, 7.05, 7.739], [6.586, 6.3, 8.331], [8.371, 10.598, 14.05], [7.691, 7.498, 8.396], [8.998, 6.544, 10.53], [1.378, 5.684, 6.735], [1.729, 3.578, 16.325], [4.942, 9.915, 12.17], [9.382, 2.58, 9.972], [1.694, 1.504, 12.983], [4.754, 1.205, 6.222], [3.985, 2.627, 6.559], [7.5, 0.847, 9.708], [0.893, 0.137, 10.896], [5.816, 10.239, 8.192], [1.142, 0.468, 6.004], [4.735, 8.564, 13.031], [9.658, 3.0, 8.444], [6.075, 4.911, 12.332], [2.437, 2.69, 6.01], [2.18, 8.375, 13.65], [10.167, 6.987, 8.19], [5.974, 4.564, 10.803], [4.445, 3.969, 10.501], [5.845, 0.476, 13.031], [7.506, 3.908, 5.096], [1.132, 8.106, 10.366], [6.006, 0.248, 9.67], [3.308, 9.922, 7.314], [1.189, 2.274, 15.627], [5.055, 7.336, 6.152], [0.491, 9.483, 9.846], [9.058, 7.533, 9.284], [6.203, 5.799, 9.803], [8.067, 1.794, 12.086], [9.421, 9.083, 9.674], [3.38, 7.632, 12.814], [1.452, 8.335, 6.41], [1.031, 9.946, 8.411], [2.264, 6.99, 10.101], [2.557, 2.136, 10.485], [5.306, 8.948, 5.928], [1.792, 5.552, 10.647], [3.343, 6.132, 13.425], [5.923, 6.235, 5.286], [10.247, 4.506, 8.596], [1.723, 9.815, 6.989], [6.281, 4.722, 5.858], [6.855, 5.044, 7.347], [4.933, 3.802, 5.93], [8.547, 2.899, 7.266], [9.44, 5.187, 6.193], [0.447, 2.175, 7.859], [0.943, 2.064, 6.289], [4.836, 10.209, 6.887], [2.138, 0.959, 11.567], [7.919, 2.129, 10.553], [1.942, 8.772, 17.827], [0.196, 9.972, 18.211], [0.199, 7.129, 23.668], [0.194, 9.571, 23.73], [8.948, 3.183, 23.307], [1.944, 7.178, 21.71], [3.694, 7.128, 23.667], [1.946, 1.931, 21.726], [1.945, 8.424, 23.299], [3.664, 4.714, 18.37], [7.077, 2.353, 14.378], [8.945, 9.903, 21.917], [5.549, 6.206, 17.832], [5.448, 3.183, 23.308], [1.902, 0.776, 18.156], [5.405, 2.217, 19.679], [0.602, 4.767, 16.27], [1.985, 7.481, 19.521], [5.442, 7.182, 21.709], [0.216, 3.359, 19.875], [0.198, 5.765, 22.192], [1.946, 4.649, 21.91], [7.196, 9.571, 23.732], [0.196, 4.327, 23.726], [7.234, 0.813, 20.052], [8.945, 8.427, 23.3], [7.206, 3.298, 19.686], [5.388, 0.83, 18.246], [8.938, 6.036, 18.1], [3.592, 3.335, 19.836], [3.812, 6.01, 19.975], [8.91, 7.46, 19.568], [3.696, 11.017, 22.208], [9.071, 3.493, 17.965], [8.948, 7.179, 21.713], [0.115, 4.824, 18.398], [7.197, 11.019, 22.21], [5.447, 4.653, 21.913], [7.197, 1.885, 23.685], [1.946, 3.18, 23.308], [0.196, 11.017, 22.208], [8.95, 4.649, 21.908], [7.199, 5.765, 22.189], [0.199, 1.884, 23.684], [3.694, 9.569, 23.728], [8.989, 2.209, 19.649], [3.697, 1.883, 23.683], [3.643, 0.786, 20.049], [5.32, 3.554, 18.047], [0.202, 6.058, 20.032], [9.035, 0.882, 18.133], [5.447, 9.907, 21.92], [7.199, 4.328, 23.722], [5.446, 1.935, 21.726], [5.445, 8.425, 23.299], [3.775, 8.562, 19.608], [7.272, 10.13, 18.322], [0.186, 0.775, 20.064], [3.696, 5.765, 22.191], [1.945, 9.904, 21.917], [8.878, 8.848, 18.038], [8.947, 1.93, 21.727], [0.23, 8.526, 19.72], [7.194, 7.13, 23.663], [0.062, 10.266, 16.185], [1.885, 2.09, 19.668], [1.992, 6.036, 18.097], [7.146, 10.859, 16.426], [3.695, 4.326, 23.724], [7.298, 4.676, 18.147], [3.595, 10.123, 18.167], [5.517, 7.432, 19.63], [10.163, 4.884, 11.415], [7.129, 6.029, 19.991], [3.78, 10.782, 16.212], [7.316, 5.306, 14.254], [9.156, 1.646, 15.848], [3.357, 5.099, 11.804], [5.633, 8.719, 17.734], [1.915, 10.571, 14.817], [3.214, 4.246, 16.11], [9.327, 5.087, 13.385], [3.467, 10.509, 11.828], [7.084, 4.177, 16.257], [7.57, 9.289, 15.232], [7.141, 8.597, 19.84], [2.14, 6.582, 15.426], [6.75, 7.396, 15.618], [5.446, 1.991, 16.071], [1.874, 3.441, 17.998]]}, "run_times": ["melt and quench of 2 cells with the learned potential PET-MAD, 64 runs (162 atoms): 2,010 to 5,324 s each on 4 vCPUs (AMD EPYC, Intel Xeon).", "r²SCAN relaxation, 127 runs (162 atoms): 122 to 1,111 s each on 16 vCPUs (AMD EPYC, Intel Xeon).", "HSE06 single point, 4 runs (162 atoms): 418 to 564 s each on 16 vCPUs (AMD EPYC)."]}